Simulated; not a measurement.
{"formula": "Sc6Ni2Ag", "space_group": "Immm", "property": "relaxed structure and formation energy", "method": {"name": "r²SCAN", "program": "dft", "known_error": "On alloys and other crystals with few anions or none in our tests, it missed measured formation enthalpies by 0.05 eV per atom and volumes by 1.5% on average. Its competing phases and elements may have used any of our builds. Put on one zero, their energies agreed within 0.13 meV per atom in nine of ten, but about one magnetic run in fifty ended in another state."}, "notes": ["A learned potential took the relaxation's first steps, and DFT finished it. No distortion of lower symmetry was looked for, except any that an order of spins or orbitals brings, so the crystal may be unstable against one.", "The hull is built from a list of measured and predicted phases of these elements, in the same method. Most of those were relaxed by a learned potential and then loosely by DFT, which in a few left the potential's cell as it was.", "In our tests the cohesive energies of 22 transition metals missed by 0.4 eV per atom on average, and a compound carries its elements' errors in proportion.", "The states at the Fermi level are averaged over about 0.1 eV.", "A label such as Sc1 counts that element's sites, in the structure's order.", "The formation energy is relative to hcp Sc (ferromagnetic in r²SCAN, unlike the real metal; the moments lower that metal by about 40 meV per Sc atom), ferromagnetic fcc Ni and fcc Ag.", "Our list of phases has no other structure of this formula, so none was compared."], "values": {"formation_energy_eV_per_atom": -0.282, "energy_above_hull_meV_per_atom": 29, "cohesive_energy_eV_per_atom": 4.32, "band_gap_eV": 0.0, "states_at_fermi_level_per_eV_per_atom": 1.09, "unenhanced_sommerfeld_coefficient_mJ_per_K2_per_mol_of_atoms": 2.57, "density_g_per_cm3": 4.6, "volume_Å3_per_atom": 19.86, "magnetic_order": "none", "dimensions_of_bonding": 3, "is_polar": false, "nearest_neighbours_Å": {"Ni–Ni": 2.46, "Sc–Ni": 2.51, "Sc–Ag": 2.81}, "neighbours": {"Sc1": "2 Ni at 2.53 and 2.95 Å, 2 Ag at 2.81 and 3.12 Å and 9 Sc at 3.22 to 3.68 Å", "Sc2": "3 Ni (1 at 2.51 and 2 at 2.70 Å), 1 Ag at 3.00 Å and 10 Sc at 3.22 to 3.50 Å", "Sc3": "3 Ni (2 at 2.71 and 1 at 2.97 Å), 2 Ag at 3.04 and 3.32 Å and 10 Sc at 3.22 to 3.48 Å", "Ni1": "8 Sc (2 at 2.53, 4 at 2.70 and 2 at 2.97 Å), 1 Ni at 2.57 Å and 1 Ag at 3.21 Å", "Ni2": "1 Ni at 2.46 Å and 8 Sc (2 at 2.51, 4 at 2.71 and 2 at 2.95 Å)", "Ag1": "12 Sc (4 at 3.00, 4 at 3.12 and 4 at 3.32 Å) [icosahedron]", "Ag2": "8 Sc (4 at 2.81 and 4 at 3.04 Å) and 2 Ni at 3.21 Å"}, "lowest_mixture_of_other_formulas": [{"formula": "Sc4NiAg", "space_group": "F-43m", "share_of_atoms": 0.667, "formation_energy_eV_per_atom": -0.297, "structure_is_from": "Alexandria"}, {"formula": "Sc2Ni", "space_group": "Pnma", "share_of_atoms": 0.333, "formation_energy_eV_per_atom": -0.337, "structure_is_by_analogy": true}], "energy_above_that_mixture_meV_per_atom": 29}, "structure": {"cell": {"a": 8.557, "b": 8.985, "c": 9.298}, "sites": [["Sc", "8l", 0, 0.2951, 0.229], ["Sc", "8m", 0.2042, 0, 0.1736], ["Sc", "8n", 0.2969, 0.3144, 0], ["Ni", "4g", 0, 0.143, 0], ["Ni", "4i", 0, 0, 0.3676], ["Ag", "2b", 0, 0.5, 0.5], ["Ag", "2d", 0.5, 0, 0.5]], "relaxed_in": "r²SCAN", "before_relaxation": {"source": "a calculated one from the Alexandria database", "space_group": "Immm", "cell": {"a": 8.719, "b": 8.88, "c": 9.332}, "sites": [["Sc", "8l", 0, 0.2969, 0.2353], ["Sc", "8m", 0.2032, 0, 0.1747], ["Sc", "8n", 0.2887, 0.3147, 0], ["Ni", "4g", 0, 0.1465, 0], ["Ni", "4i", 0, 0, 0.3709], ["Ag", "2b", 0, 0.5, 0.5], ["Ag", "2d", 0.5, 0, 0.5]]}}, "notes_on_the_results": {"notes": ["No lower state came from starting with parallel or opposed spins."]}, "run_times": {"relaxation_and_ground_state": ["The learned potential PET-OMat, first guess at the structure, which DFT may not use (18 atoms): 9 s on 4 vCPUs (Intel Xeon).", "r²SCAN single point, 2 runs (18 atoms): 41 s (96 k-points, light settings) and 97 s (3×3×3 k-mesh, spin-polarised) on 4 vCPUs (Intel Xeon).", "r²SCAN single point, 18 runs (18 atoms): from 10 s to 73 s (both of those: 96 k-points, spin-polarised, light settings) on 16 vCPUs, summing to 8.4 min.", "r²SCAN relaxation (18 atoms, 108 k-points, 8 steps): 39 s on 16 vCPUs (Intel Xeon).", "r²SCAN single point with band energies (18 atoms, 5×5×5 k-mesh, bands at 153 k-points): 33 s on 16 vCPUs (Intel Xeon).", "Together these used 2.7 vCPU-hours."]}}